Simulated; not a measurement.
{"material": "amorphous Al₀.₇Ga₀.₃O₁.₀₉N₀.₂₇ on Ge", "family": "amorphous insulators on silicon, germanium and other cubic channels", "design": {"channel": "Ge", "host": "Al", "guest": "Ga", "share": 0.3, "nitrogen": 0.2}, "what": "one periodic stack of amorphous Al₀.₇Ga₀.₃O₁.₀₉N₀.₂₇ and Ge(001), with two interfaces", "formula": "Al47Ga20Ge88N21O85", "method": "A stack is periodic, with two abrupt interfaces on Ge(001), and has no native oxide, interlayer, hydrogen or fixed charge. The insulator has just enough extra anions to take the electrons of the faces' cut bonds. The insulator was melted and quenched between the faces by the learned potential PET-MAD, with every mass set to 25 u, under restraints that keep the channel whole, its back bonds free of anions, the anions apart and the film unpolarised. Then r²SCAN relaxed it for up to about eight steps at one k-point, with the channel's inner planes held, and lined up the two sides by the potentials at their atoms. The insulator's edges are medians over 6 cells of the glass alone, which PET-MAD quenched and r²SCAN relaxed. They are from PBE0 with 1/ε∞ of exact exchange, in one snapshot of PET-MAD's zero-point and 300 K vibrations. The channel's edges are HSE06's at r²SCAN's lattice, with the valence edge raised as spin–orbit coupling raises r²SCAN's. The code is our DFT code, but for the channel's lattice and spin–orbit shift and the glass's ε∞, which are VASP's.", "check_against_measurements": {"summary": "This method failed its check, against internal photoemission from one group on 12 channels and photoemission from seven groups on silicon. Between channels, a change in the insulator's conduction edge over the channel's valence edge was 0.68 eV off (root mean square), where 0.5 was allowed and predicting no change gives 0.70. A change of insulator was 0.69 eV off for electrons, against 0.64, and 0.87 for holes, against 0.92. Without silica, both were about twice as far off as predicting no change. Against internal photoemission, the conduction edges of insulators other than silica lay 0.5 eV too low on silicon, on average, and 0.5 eV too high on germanium. Barriers for holes were 0.7 eV too high on average, and Al₂O₃'s and HfO₂'s on silicon 0.9 to 2.3 eV too high. Nine of the alloy channels weren't compared, SiGe among them. The channel's gap, which the barrier for electrons subtracts, is unchecked, as are the density, the permittivity and the bonds.", "properties": {}}, "caveats": ["The potential feels no long-range field, and it sets where the ions near the interface end up, and so the interface's dipole. Melting eight pairs again in r²SCAN moved their mean barriers by up to 0.7 eV, and the standard errors leave that out.", "A stack has a gap if r²SCAN gives it over 0.3 eV at its one k-point. The others are averaged in, and the mean is unsound if they are the majority.", "By our own rule, a cell is partly crystallised if its cations' strongest Bragg peak is over half a perfect crystal's. Glassy ones have 0.15 to 0.4 of it, and some lie between.", "The hybrid's gaps of these glasses can miss those of real films by about 2 eV either way. Silica's is 9.9 eV against a measured 8.9 (Afanas'ev and Stesmans, 2000)."], "against_photoemission": "This very pair wasn't compared. In the check's Al₂O₃ on Ge, the insulator's conduction edge over the channel's valence edge is 0.58 eV above one group's measured value, and the barrier for holes is 0.48 eV above what follows from that group's gap of the insulator. Nitrogen moves the valence edge, and this design may miss by another amount.", "this_stack": {"electron_barrier_ev": 2.157, "hole_barrier_ev": 2.158, "r2scan_gap_at_one_k_point_ev": 0.059}, "mean_of_all_stacks": {"electron_barrier_ev": 1.652, "hole_barrier_ev": 2.66, "percent_with_a_gap": 70.0}, "partly_crystallised": false, "strongest_bragg_peak_of_the_cations": 0.166, "mean_atom_of_the_channel_faces": {"bonds_to_insulator_anions": 1.875, "bonds_to_insulator_cations": 0.125, "bonds_along_the_face": 0.0, "share_with_under_four_bonds": 0.125}, "largest_force_left_ev_angstrom": 0.114, "quench_ps": 13.8, "structure_from_learned_potential": {"lattice_angstrom": [[11.361, 0.0, 0.0], [0.0, 11.361, 0.0], [0.0, 0.0, 33.492]], "sites_fractional": [["Ge", 0.9818, 0.9652, 0.4243], ["Ge", 0.2868, 0.2867, 0.4167], ["Ge", 0.0266, 0.5302, 0.4273], ["Ge", 0.2202, 0.746, 0.4285], ["Ge", 0.5489, 0.0324, 0.4255], ["Ge", 0.7592, 0.2439, 0.4243], ["Ge", 0.4841, 0.4878, 0.4109], ["Ge", 0.743, 0.7531, 0.4286], ["Ge", 0.13, 0.3885, 0.3815], ["Ge", 0.3933, 0.1294, 0.3826], ["Ge", 0.1229, 0.8694, 0.3786], ["Ge", 0.3718, 0.6486, 0.3831], ["Ge", 0.642, 0.3773, 0.3802], ["Ge", 0.8845, 0.1217, 0.3824], ["Ge", 0.6388, 0.8827, 0.381], ["Ge", 0.8775, 0.6331, 0.384], ["Ge", 0.0064, 0.2538, 0.3411], ["Ge", 0.2554, 0.0046, 0.3416], ["Ge", 0.9988, 0.7482, 0.3378], ["Ge", 0.2553, 0.5106, 0.3394], ["Ge", 0.5084, 0.2543, 0.3386], ["Ge", 0.7581, 0.0059, 0.3382], ["Ge", 0.5058, 0.7604, 0.3402], ["Ge", 0.7598, 0.5076, 0.3396], ["Ge", 0.125, 0.125, 0.2968], ["Ge", 0.375, 0.375, 0.2968], ["Ge", 0.125, 0.625, 0.2968], ["Ge", 0.375, 0.875, 0.2968], ["Ge", 0.625, 0.125, 0.2968], ["Ge", 0.875, 0.375, 0.2968], ["Ge", 0.625, 0.625, 0.2968], ["Ge", 0.875, 0.875, 0.2968], ["Ge", 0.0, 0.0, 0.2544], ["Ge", 0.25, 0.25, 0.2544], ["Ge", 0.0, 0.5, 0.2544], ["Ge", 0.25, 0.75, 0.2544], ["Ge", 0.5, 0.0, 0.2544], ["Ge", 0.75, 0.25, 0.2544], ["Ge", 0.5, 0.5, 0.2544], ["Ge", 0.75, 0.75, 0.2544], ["Ge", 0.125, 0.375, 0.212], ["Ge", 0.375, 0.125, 0.212], ["Ge", 0.125, 0.875, 0.212], ["Ge", 0.375, 0.625, 0.212], ["Ge", 0.625, 0.375, 0.212], ["Ge", 0.875, 0.125, 0.212], ["Ge", 0.625, 0.875, 0.212], ["Ge", 0.875, 0.625, 0.212], ["Ge", 0.0, 0.25, 0.1696], ["Ge", 0.25, 0.0, 0.1696], ["Ge", 0.0, 0.75, 0.1696], ["Ge", 0.25, 0.5, 0.1696], ["Ge", 0.5, 0.25, 0.1696], ["Ge", 0.75, 0.0, 0.1696], ["Ge", 0.5, 0.75, 0.1696], ["Ge", 0.75, 0.5, 0.1696], ["Ge", 0.125, 0.125, 0.1272], ["Ge", 0.375, 0.375, 0.1272], ["Ge", 0.125, 0.625, 0.1272], ["Ge", 0.375, 0.875, 0.1272], ["Ge", 0.625, 0.125, 0.1272], ["Ge", 0.875, 0.375, 0.1272], ["Ge", 0.625, 0.625, 0.1272], ["Ge", 0.875, 0.875, 0.1272], ["Ge", 0.0007, 0.0026, 0.0832], ["Ge", 0.2583, 0.244, 0.0851], ["Ge", 0.0032, 0.4974, 0.083], ["Ge", 0.2535, 0.7496, 0.0835], ["Ge", 0.5063, 0.9974, 0.0828], ["Ge", 0.7536, 0.2503, 0.0815], ["Ge", 0.5027, 0.4996, 0.0861], ["Ge", 0.7582, 0.7443, 0.0838], ["Ge", 0.1388, 0.3729, 0.0435], ["Ge", 0.3893, 0.1307, 0.0404], ["Ge", 0.1361, 0.8835, 0.042], ["Ge", 0.3856, 0.6254, 0.0428], ["Ge", 0.6377, 0.3945, 0.0425], ["Ge", 0.8784, 0.1229, 0.0365], ["Ge", 0.6394, 0.8743, 0.0416], ["Ge", 0.8839, 0.6217, 0.0384], ["Ge", 0.0336, 0.2368, 0.9997], ["Ge", 0.2424, 0.0281, 0.9985], ["Ge", 0.0075, 0.7633, 0.0007], ["Ge", 0.2843, 0.4758, 0.0003], ["Ge", 0.5007, 0.2839, 0.0027], ["Ge", 0.7865, 0.963, 0.9947], ["Ge", 0.5234, 0.7378, 0.0017], ["Ge", 0.7332, 0.5335, 0.9919], ["O", 0.3137, 0.6481, 0.5971], ["O", 0.385, 0.2208, 0.829], ["N", 0.3896, 0.3949, 0.4396], ["O", 0.653, 0.5482, 0.6744], ["Ga", 0.4063, 0.6315, 0.8714], ["O", 0.1534, 0.5456, 0.5384], ["O", 0.7625, 0.4061, 0.6149], ["O", 0.3495, 0.9629, 0.8793], ["Ga", 0.6685, 0.2907, 0.5299], ["Al", 0.3751, 0.087, 0.6352], ["Al", 0.1279, 0.1038, 0.7451], ["O", 0.5421, 0.9138, 0.9063], ["Ga", 0.2096, 0.6771, 0.935], ["O", 0.1396, 0.1022, 0.7998], ["Al", 0.5341, 0.0903, 0.5716], ["O", 0.04, 0.2976, 0.6], ["N", 0.5532, 0.1733, 0.7505], ["Al", 0.6228, 0.3192, 0.621], ["O", 0.3601, 0.2842, 0.5148], ["Al", 0.3925, 0.2896, 0.567], ["Al", 0.5972, 0.4595, 0.8545], ["O", 0.0875, 0.764, 0.756], ["Al", 0.1861, 0.9493, 0.4917], ["Ga", 0.8447, 0.2552, 0.7921], ["N", 0.398, 0.0207, 0.684], ["Al", 0.3123, 0.3874, 0.6413], ["Al", 0.6595, 0.5988, 0.7268], ["N", 0.2779, 0.3952, 0.5859], ["O", 0.5448, 0.3497, 0.888], ["Ga", 0.1999, 0.9223, 0.6638], ["N", 0.3543, 0.5376, 0.6774], ["Al", 0.8031, 0.5177, 0.6566], ["Al", 0.8858, 0.3334, 0.5863], ["O", 0.1677, 0.8024, 0.8256], ["Ga", 0.2593, 0.1041, 0.9089], ["Al", 0.0021, 0.7429, 0.6412], ["Al", 0.6716, 0.6223, 0.9221], ["Al", 0.394, 0.8746, 0.9253], ["O", 0.2634, 0.9839, 0.615], ["Al", 0.3805, 0.8779, 0.7099], ["O", 0.9848, 0.031, 0.7385], ["O", 0.5577, 0.5856, 0.8857], ["Al", 0.122, 0.2486, 0.6419], ["O", 0.7917, 0.2701, 0.9026], ["Al", 0.2803, 0.658, 0.6464], ["Al", 0.0245, 0.8467, 0.5517], ["O", 0.3259, 0.7245, 0.7505], ["O", 0.71, 0.2173, 0.8213], ["Al", 0.0563, 0.6116, 0.5036], ["N", 0.0301, 0.8943, 0.6638], ["O", 0.3558, 0.4733, 0.8594], ["O", 0.1019, 0.2983, 0.5189], ["O", 0.5955, 0.3659, 0.4903], ["O", 0.9751, 0.4949, 0.4774], ["O", 0.2506, 0.303, 0.9061], ["N", 0.7736, 0.4983, 0.9394], ["O", 0.1113, 0.5539, 0.8234], ["Al", 0.5076, 0.4824, 0.6771], ["O", 0.8567, 0.6839, 0.6572], ["Al", 0.0249, 0.4317, 0.8385], ["Al", 0.7978, 0.8101, 0.6882], ["Ga", 0.0645, 0.5027, 0.6835], ["O", 0.599, 0.2378, 0.9665], ["Al", 0.4986, 0.0474, 0.8788], ["Al", 0.5822, 0.9328, 0.5145], ["N", 0.8267, 0.2444, 0.5409], ["O", 0.4589, 0.9572, 0.5487], ["O", 0.6337, 0.1263, 0.8903], ["Al", 0.3048, 0.8505, 0.8451], ["O", 0.2506, 0.0711, 0.5165], ["O", 0.4116, 0.7371, 0.8276], ["Al", 0.8216, 0.5353, 0.7972], ["O", 0.2063, 0.2053, 0.4506], ["O", 0.1349, 0.3266, 0.8295], ["Ga", 0.4196, 0.1277, 0.7239], ["Al", 0.8782, 0.3854, 0.9227], ["O", 0.9727, 0.7468, 0.5118], ["O", 0.4126, 0.1611, 0.9036], ["O", 0.1436, 0.1408, 0.9785], ["Al", 0.2243, 0.2167, 0.5015], ["O", 0.906, 0.4071, 0.8063], ["N", 0.8332, 0.0823, 0.6103], ["O", 0.0006, 0.3297, 0.9555], ["O", 0.6622, 0.0497, 0.5412], ["O", 0.7635, 0.9735, 0.7743], ["O", 0.141, 0.5002, 0.732], ["O", 0.4852, 0.3798, 0.6387], ["O", 0.6664, 0.2332, 0.664], ["Al", 0.1121, 0.3986, 0.5618], ["Al", 0.2981, 0.1137, 0.8], ["N", 0.8807, 0.6898, 0.808], ["Ga", 0.1315, 0.3885, 0.9242], ["Ga", 0.2891, 0.5771, 0.7309], ["Ga", 0.2129, 0.3406, 0.7422], ["O", 0.3769, 0.1361, 0.5804], ["Al", 0.7758, 0.1442, 0.8643], ["O", 0.8994, 0.8607, 0.9827], ["Al", 0.4951, 0.7522, 0.7802], ["Ga", 0.2499, 0.4569, 0.8178], ["O", 0.0672, 0.2606, 0.7368], ["N", 0.9193, 0.4286, 0.6795], ["O", 0.8624, 0.3028, 0.4564], ["Al", 0.3009, 0.9912, 0.5614], ["Ga", 0.9368, 0.3411, 0.5052], ["N", 0.6239, 0.6452, 0.9738], ["Al", 0.6995, 0.9107, 0.9048], ["O", 0.6541, 0.1403, 0.4428], ["O", 0.511, 0.9677, 0.4698], ["Ga", 0.7434, 0.7088, 0.8438], ["O", 0.4199, 0.8083, 0.9718], ["O", 0.9521, 0.4398, 0.5535], ["O", 0.5482, 0.0606, 0.6228], ["O", 0.863, 0.8677, 0.4462], ["O", 0.4889, 0.8678, 0.7458], ["Al", 0.3889, 0.3045, 0.8792], ["O", 0.6932, 0.7464, 0.72], ["O", 0.7286, 0.5362, 0.8409], ["N", 0.2812, 0.184, 0.7478], ["N", 0.3283, 0.4493, 0.7686], ["O", 0.904, 0.9528, 0.5365], ["Al", 0.6663, 0.9539, 0.8149], ["N", 0.7893, 0.9816, 0.6831], ["O", 0.921, 0.1784, 0.8361], ["O", 0.0761, 0.7288, 0.9548], ["O", 0.3185, 0.9554, 0.8023], ["O", 0.1662, 0.3827, 0.6649], ["O", 0.1705, 0.8901, 0.5412], ["O", 0.4075, 0.5206, 0.5225], ["Al", 0.3032, 0.5453, 0.5596], ["Al", 0.8491, 0.8466, 0.5009], ["Ga", 0.7843, 0.7976, 0.7692], ["O", 0.5515, 0.4036, 0.7212], ["O", 0.5316, 0.6046, 0.7588], ["O", 0.0073, 0.1678, 0.6676], ["O", 0.7599, 0.9764, 0.8593], ["Al", 0.6359, 0.2552, 0.9175], ["Al", 0.0768, 0.1734, 0.8403], ["Ga", 0.0485, 0.7049, 0.8062], ["Ga", 0.5494, 0.2046, 0.8052], ["O", 0.2815, 0.2179, 0.645], ["N", 0.5629, 0.2643, 0.5722], ["Al", 0.8153, 0.0764, 0.5566], ["O", 0.6981, 0.8343, 0.5052], ["N", 0.1263, 0.6377, 0.4513], ["O", 0.7315, 0.7517, 0.8977], ["O", 0.2891, 0.9873, 0.9492], ["O", 0.7632, 0.5191, 0.7513], ["O", 0.7487, 0.9895, 0.9457], ["Al", 0.9291, 0.0287, 0.6519], ["O", 0.0001, 0.4329, 0.8906], ["N", 0.6487, 0.791, 0.8068], ["Ga", 0.2256, 0.8468, 0.7707], ["O", 0.0553, 0.9925, 0.4685], ["Ga", 0.6986, 0.0722, 0.6451], ["Ga", 0.6563, 0.2601, 0.7198], ["O", 0.1232, 0.109, 0.8835], ["O", 0.1157, 0.6401, 0.6568], ["O", 0.3911, 0.3777, 0.9798], ["O", 0.8947, 0.8185, 0.7285], ["Al", 0.036, 0.8832, 0.7234], ["Al", 0.9431, 0.2821, 0.7041], ["Al", 0.8293, 0.0466, 0.7341], ["N", 0.1956, 0.95, 0.724], ["N", 0.314, 0.7398, 0.8999], ["Al", 0.4908, 0.4529, 0.7673], ["O", 0.5417, 0.0412, 0.8265], ["O", 0.555, 0.3921, 0.8093], ["N", 0.819, 0.2194, 0.7363], ["O", 0.2678, 0.8519, 0.4624], ["Al", 0.4445, 0.402, 0.4933], ["O", 0.3086, 0.7949, 0.67], ["O", 0.0005, 0.7636, 0.5917], ["O", 0.2082, 0.5168, 0.9518]]}, "structure_after_r2scan": {"lattice_angstrom": [[11.361, 0.0, 0.0], [0.0, 11.361, 0.0], [0.0, 0.0, 33.492]], "sites_fractional": [["Ge", 0.9682, 0.9558, 0.4261], ["Ge", 0.2767, 0.2779, 0.4194], ["Ge", 0.0161, 0.523, 0.4285], ["Ge", 0.2096, 0.7375, 0.4299], ["Ge", 0.5421, 0.0215, 0.427], ["Ge", 0.7488, 0.2327, 0.426], ["Ge", 0.4721, 0.4749, 0.4124], ["Ge", 0.7302, 0.7405, 0.4324], ["Ge", 0.1232, 0.3828, 0.3819], ["Ge", 0.3865, 0.1226, 0.3834], ["Ge", 0.1144, 0.8646, 0.3802], ["Ge", 0.3674, 0.6432, 0.3849], ["Ge", 0.6364, 0.3706, 0.3817], ["Ge", 0.8777, 0.116, 0.3834], ["Ge", 0.6361, 0.872, 0.3817], ["Ge", 0.8679, 0.6317, 0.3844], ["Ge", 0.0009, 0.2487, 0.3411], ["Ge", 0.2496, 0.9992, 0.3419], ["Ge", 0.9938, 0.7423, 0.3384], ["Ge", 0.251, 0.5056, 0.3404], ["Ge", 0.5019, 0.2493, 0.3395], ["Ge", 0.7517, 0.0001, 0.339], ["Ge", 0.501, 0.7552, 0.3404], ["Ge", 0.7544, 0.5026, 0.34], ["Ge", 0.125, 0.125, 0.2968], ["Ge", 0.375, 0.375, 0.2968], ["Ge", 0.125, 0.625, 0.2968], ["Ge", 0.375, 0.875, 0.2968], ["Ge", 0.625, 0.125, 0.2968], ["Ge", 0.875, 0.375, 0.2968], ["Ge", 0.625, 0.625, 0.2968], ["Ge", 0.875, 0.875, 0.2968], ["Ge", 0.0, 0.0, 0.2544], ["Ge", 0.25, 0.25, 0.2544], ["Ge", 0.0, 0.5, 0.2544], ["Ge", 0.25, 0.75, 0.2544], ["Ge", 0.5, 0.0, 0.2544], ["Ge", 0.75, 0.25, 0.2544], ["Ge", 0.5, 0.5, 0.2544], ["Ge", 0.75, 0.75, 0.2544], ["Ge", 0.125, 0.375, 0.212], ["Ge", 0.375, 0.125, 0.212], ["Ge", 0.125, 0.875, 0.212], ["Ge", 0.375, 0.625, 0.212], ["Ge", 0.625, 0.375, 0.212], ["Ge", 0.875, 0.125, 0.212], ["Ge", 0.625, 0.875, 0.212], ["Ge", 0.875, 0.625, 0.212], ["Ge", 0.0, 0.25, 0.1696], ["Ge", 0.25, 0.0, 0.1696], ["Ge", 0.0, 0.75, 0.1696], ["Ge", 0.25, 0.5, 0.1696], ["Ge", 0.5, 0.25, 0.1696], ["Ge", 0.75, 0.0, 0.1696], ["Ge", 0.5, 0.75, 0.1696], ["Ge", 0.75, 0.5, 0.1696], ["Ge", 0.125, 0.125, 0.1272], ["Ge", 0.375, 0.375, 0.1272], ["Ge", 0.125, 0.625, 0.1272], ["Ge", 0.375, 0.875, 0.1272], ["Ge", 0.625, 0.125, 0.1272], ["Ge", 0.875, 0.375, 0.1272], ["Ge", 0.625, 0.625, 0.1272], ["Ge", 0.875, 0.875, 0.1272], ["Ge", 0.9965, 0.0033, 0.0838], ["Ge", 0.2537, 0.2457, 0.0854], ["Ge", 0.9977, 0.5003, 0.0837], ["Ge", 0.25, 0.7502, 0.0847], ["Ge", 0.5019, 0.9992, 0.0836], ["Ge", 0.749, 0.2518, 0.0828], ["Ge", 0.4976, 0.5018, 0.0865], ["Ge", 0.7532, 0.7462, 0.0844], ["Ge", 0.1249, 0.3687, 0.0445], ["Ge", 0.3774, 0.1251, 0.0406], ["Ge", 0.1267, 0.8775, 0.0433], ["Ge", 0.3714, 0.6207, 0.0429], ["Ge", 0.6267, 0.3893, 0.0435], ["Ge", 0.8638, 0.1186, 0.0376], ["Ge", 0.6254, 0.8685, 0.0427], ["Ge", 0.8702, 0.6179, 0.0389], ["Ge", 0.0172, 0.2307, 0.0025], ["Ge", 0.2272, 0.022, 0.0003], ["Ge", 0.9925, 0.7612, 0.0035], ["Ge", 0.2673, 0.4678, 0.0013], ["Ge", 0.4866, 0.279, 0.0049], ["Ge", 0.7697, 0.9582, 0.9966], ["Ge", 0.5077, 0.733, 0.0031], ["Ge", 0.7166, 0.5277, 0.9934], ["O", 0.2944, 0.6354, 0.5988], ["O", 0.3559, 0.208, 0.8301], ["N", 0.3764, 0.3878, 0.4422], ["O", 0.6274, 0.5353, 0.6759], ["Ga", 0.3796, 0.6181, 0.8725], ["O", 0.1374, 0.5319, 0.54], ["O", 0.7382, 0.3952, 0.6162], ["O", 0.3236, 0.949, 0.8807], ["Ga", 0.65, 0.2711, 0.5323], ["Al", 0.3502, 0.0699, 0.637], ["Al", 0.0937, 0.0935, 0.7469], ["O", 0.5175, 0.9021, 0.9072], ["Ga", 0.1849, 0.6634, 0.9361], ["O", 0.1097, 0.0886, 0.8019], ["Al", 0.5116, 0.0782, 0.5741], ["O", 0.0188, 0.2909, 0.6043], ["N", 0.5185, 0.1613, 0.7508], ["Al", 0.5992, 0.3074, 0.6226], ["O", 0.3412, 0.2716, 0.5172], ["Al", 0.3706, 0.2773, 0.5696], ["Al", 0.5707, 0.447, 0.8557], ["O", 0.0601, 0.7555, 0.7584], ["Al", 0.1701, 0.937, 0.4936], ["Ga", 0.8159, 0.243, 0.7932], ["N", 0.3643, 0.9975, 0.6864], ["Al", 0.2891, 0.372, 0.6445], ["Al", 0.6323, 0.5812, 0.7288], ["N", 0.2545, 0.3818, 0.5893], ["O", 0.519, 0.3368, 0.8892], ["Ga", 0.1771, 0.911, 0.6666], ["N", 0.3273, 0.5235, 0.6792], ["Al", 0.7772, 0.5057, 0.6576], ["Al", 0.8655, 0.3259, 0.5885], ["O", 0.1432, 0.7888, 0.828], ["Ga", 0.2348, 0.0937, 0.9096], ["Al", 0.9779, 0.7293, 0.6425], ["Al", 0.6474, 0.6096, 0.9234], ["Al", 0.3703, 0.8637, 0.9267], ["O", 0.2401, 0.9684, 0.6163], ["Al", 0.3618, 0.8493, 0.7118], ["O", 0.9524, 0.0179, 0.741], ["O", 0.5304, 0.5714, 0.8881], ["Al", 0.0981, 0.2336, 0.6456], ["O", 0.7668, 0.258, 0.9041], ["Al", 0.2538, 0.6427, 0.6474], ["Al", 0.0077, 0.8346, 0.5535], ["O", 0.2984, 0.7194, 0.7494], ["O", 0.6808, 0.2051, 0.8225], ["Al", 0.0425, 0.6007, 0.505], ["N", 0.005, 0.8799, 0.6658], ["O", 0.3262, 0.4597, 0.8607], ["O", 0.0831, 0.2835, 0.5222], ["O", 0.5796, 0.3466, 0.4921], ["O", 0.9636, 0.4837, 0.4782], ["O", 0.2289, 0.2889, 0.9095], ["N", 0.7523, 0.4878, 0.9414], ["O", 0.0857, 0.5406, 0.8255], ["Al", 0.4813, 0.471, 0.6783], ["O", 0.8312, 0.6704, 0.6583], ["Al", 0.999, 0.4187, 0.8402], ["Al", 0.7703, 0.7947, 0.6897], ["Ga", 0.0358, 0.4899, 0.6855], ["O", 0.582, 0.2311, 0.9681], ["Al", 0.4735, 0.0349, 0.8797], ["Al", 0.5654, 0.9239, 0.5164], ["N", 0.8094, 0.2324, 0.5443], ["O", 0.4403, 0.9452, 0.5503], ["O", 0.6094, 0.1123, 0.8925], ["Al", 0.2806, 0.8403, 0.8452], ["O", 0.2324, 0.0594, 0.5183], ["O", 0.3861, 0.7249, 0.8289], ["Al", 0.7957, 0.5219, 0.7996], ["O", 0.1923, 0.1981, 0.4524], ["O", 0.108, 0.3123, 0.8324], ["Ga", 0.3844, 0.1098, 0.7252], ["Al", 0.8539, 0.3727, 0.9243], ["O", 0.9573, 0.7356, 0.5133], ["O", 0.3889, 0.1486, 0.9043], ["O", 0.1275, 0.1351, 0.9823], ["Al", 0.2055, 0.2046, 0.5036], ["O", 0.8783, 0.3932, 0.8092], ["N", 0.8093, 0.0647, 0.6127], ["O", 0.9781, 0.318, 0.9579], ["O", 0.6422, 0.0423, 0.5436], ["O", 0.7355, 0.9589, 0.7758], ["O", 0.1081, 0.4976, 0.7344], ["O", 0.4603, 0.366, 0.6409], ["O", 0.6405, 0.2194, 0.6652], ["Al", 0.0933, 0.3862, 0.5645], ["Al", 0.2669, 0.1042, 0.8004], ["N", 0.8558, 0.6757, 0.81], ["Ga", 0.1071, 0.3744, 0.9253], ["Ga", 0.2586, 0.5679, 0.7321], ["Ga", 0.1812, 0.3303, 0.7391], ["O", 0.3539, 0.1233, 0.5827], ["Al", 0.7489, 0.1313, 0.8651], ["O", 0.8951, 0.8708, 0.9872], ["Al", 0.4756, 0.7395, 0.7827], ["Ga", 0.222, 0.4407, 0.818], ["O", 0.0327, 0.2502, 0.7404], ["N", 0.892, 0.4149, 0.681], ["O", 0.8507, 0.2861, 0.4595], ["Al", 0.2811, 0.9783, 0.5631], ["Ga", 0.9197, 0.3286, 0.5081], ["N", 0.6074, 0.6383, 0.9757], ["Al", 0.6745, 0.8992, 0.906], ["O", 0.6494, 0.1251, 0.4447], ["O", 0.4975, 0.9577, 0.4708], ["Ga", 0.7209, 0.6965, 0.8459], ["O", 0.4048, 0.8092, 0.9745], ["O", 0.9346, 0.4294, 0.5555], ["O", 0.5201, 0.0444, 0.6258], ["O", 0.8505, 0.8606, 0.4486], ["O", 0.47, 0.8533, 0.7477], ["Al", 0.3634, 0.2921, 0.8798], ["O", 0.6677, 0.7286, 0.7221], ["O", 0.7026, 0.5237, 0.8434], ["N", 0.2484, 0.1731, 0.7487], ["N", 0.2979, 0.4364, 0.7686], ["O", 0.8891, 0.9423, 0.5389], ["Al", 0.6398, 0.9401, 0.8162], ["N", 0.7614, 0.9658, 0.685], ["O", 0.892, 0.1649, 0.8377], ["O", 0.0556, 0.7186, 0.9577], ["O", 0.2921, 0.9459, 0.8031], ["O", 0.1457, 0.3618, 0.6735], ["O", 0.154, 0.8768, 0.5429], ["O", 0.3943, 0.5022, 0.5271], ["Al", 0.2853, 0.5308, 0.5621], ["Al", 0.8344, 0.8381, 0.503], ["Ga", 0.7579, 0.782, 0.7705], ["O", 0.5259, 0.3939, 0.7228], ["O", 0.5038, 0.5922, 0.7611], ["O", 0.9826, 0.1525, 0.6704], ["O", 0.7339, 0.9639, 0.8605], ["Al", 0.6112, 0.243, 0.9184], ["Al", 0.0478, 0.1601, 0.8422], ["Ga", 0.0239, 0.6922, 0.8078], ["Ga", 0.5205, 0.1914, 0.8055], ["O", 0.2576, 0.2018, 0.6479], ["N", 0.5404, 0.2508, 0.5745], ["Al", 0.7973, 0.0647, 0.5591], ["O", 0.684, 0.8292, 0.5079], ["N", 0.1145, 0.6293, 0.4529], ["O", 0.7068, 0.74, 0.8995], ["O", 0.2668, 0.9791, 0.9508], ["O", 0.7344, 0.5029, 0.7544], ["O", 0.7257, 0.9732, 0.9477], ["Al", 0.9035, 0.0125, 0.654], ["O", 0.976, 0.4196, 0.8926], ["N", 0.6243, 0.7769, 0.8093], ["Ga", 0.1969, 0.8403, 0.7713], ["O", 0.0411, 0.9843, 0.4704], ["Ga", 0.6738, 0.0572, 0.6464], ["Ga", 0.625, 0.246, 0.7206], ["O", 0.0956, 0.0998, 0.8862], ["O", 0.0901, 0.6229, 0.6572], ["O", 0.3776, 0.3735, 0.9821], ["O", 0.8676, 0.8022, 0.7298], ["Al", 0.0057, 0.8717, 0.7247], ["Al", 0.9125, 0.2686, 0.7058], ["Al", 0.7979, 0.0332, 0.7355], ["N", 0.1611, 0.9425, 0.726], ["N", 0.2933, 0.726, 0.9033], ["Al", 0.4603, 0.4404, 0.7685], ["O", 0.5162, 0.0287, 0.8279], ["O", 0.5244, 0.3811, 0.8108], ["N", 0.7868, 0.2061, 0.7378], ["O", 0.2544, 0.8411, 0.465], ["Al", 0.4303, 0.3868, 0.4964], ["O", 0.281, 0.7785, 0.6716], ["O", 0.9813, 0.7514, 0.5932], ["O", 0.1849, 0.5034, 0.9537]]}, "definitions": "The barrier for holes is the channel's valence edge less the insulator's, and that for electrons is the insulator's conduction edge less the channel's. By our own rule, the glass's valence edge passes over one filled level for every 20 anions, which in oxides usually puts it 0.2 to 0.7 eV under the highest, and with nitrogen can put it further. Its conduction edge passes over up to as many empty levels that are spread over fewer than ten atoms.", "run_times": ["r²SCAN and HSE06 on the channel's crystal in our DFT code (8 atoms): 44 s on 16 vCPUs (Intel Xeon).", "melt, quench and vibrations of the glass with PET-MAD, 6 runs (125 atoms): 2,751 to 3,594 s each on 4 vCPUs (AMD EPYC).", "r²SCAN relaxation of the glass in our DFT code, 6 runs (125 atoms): 115 to 671 s each on 16 vCPUs (AMD EPYC, Intel Xeon).", "levels of the glass in our DFT code, once with HSE06 and twice with dielectric-dependent PBE0, 6 runs (125 atoms): 242 to 431 s each on 16 vCPUs (AMD EPYC, Intel Xeon).", "melt and quench of the insulator on the channel with PET-MAD, 10 runs (261 atoms): 768 to 1,365 s each on 16 vCPUs (AMD EPYC, Intel Xeon).", "r²SCAN relaxation of the stack in our DFT code, 10 runs (261 atoms): 346 to 709 s each on 16 vCPUs (Intel Xeon)."]}